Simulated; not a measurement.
{"formula": "Ti2I3Cl", "space_group": "Pmn2_1", "property": "Bader charges", "method": {"name": "r²SCAN+U+rVV10 (U = 1.4 eV on Ti), with Bader's analysis of the density", "program": "our DFT code", "known_error": "In our tests on over 100 crystals, our DFT code's and VASP's mean charges of an element differed by 0.01 e in the median, and by about 0.3 e at most, in perchlorates, where our DFT code's match a calculation with all the electrons."}, "notes": ["A Bader charge is not an oxidation state: in a salt it's usually smaller, and in an alloy it also counts how the atoms share the space.", "Our own script averages the atoms' charges, and gives any maximum of the density on a bond between two like atoms of a non-metal or metalloid to those atoms.", "The values leave out spin–orbit coupling.", "The remaining notes are on the crystal's structure and ground state.", "In our tests on five chlorides and bromides, the gap in r²SCAN with a U was up to 1.5 eV too narrow.", "r²SCAN+U+rVV10 can choose the wrong magnetic order, or give one to a crystal that really has none."], "caution": "The crystal's structure or ground state is in some doubt; see the notes after the results.", "structure": {"cell": {"a": 4.082, "b": 7.043, "c": 13.564}, "sites": [["Ti", "2a", 0, -0.079, 0], ["Ti", "2a", 0, 0.5972, 0.4979], ["I", "2a", 0, 0.2535, 0.3755], ["I", "2a", 0, 0.5803, 0.1233], ["I", "2a", 0, 0.9233, 0.6294], ["Cl", "2a", 0, 0.2433, 0.9081]], "relaxed_in": "r²SCAN+U+rVV10 (U = 1.4 eV on Ti)", "starting_structure": "a calculated one from the Open Quantum Materials Database"}, "values": {"mean_charges_e": {"Ti": 1.41, "I": -0.67, "Cl": -0.8}, "mean_basin_volumes_Å3": {"Ti": 13.4, "I": 44.6, "Cl": 32.5}}, "ground_state": {"method": "r²SCAN+U+rVV10", "program": "our DFT code", "energy_above_hull_meV_per_atom": 27, "magnetic_order": "antiferromagnetic"}, "notes_on_the_results": {"notes": ["The remaining notes are on the crystal's structure and ground state.", "The crystal's relaxation moved far from the starting structure.", "In its magnetic order, a distortion shifts atoms by up to 0.02 Å, which is averaged out in the structure that is given."]}, "run_times": {"this_property": ["Our DFT code, r²SCAN+U+rVV10 single point with Bader charges (24 atoms, 48 k-points, spin-polarised): 3.2 min on 16 vCPUs (Intel Xeon)."]}}